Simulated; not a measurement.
{"formula": "MoFeAs", "space_group": "Pnma", "property": "magnetic ground state among collinear orders", "method": {"name": "r²SCAN", "program": "dft", "known_error": "On metals of V to Ni other than oxides and halides in our tests, it told rightly whether a magnet has a net moment or is an antiferromagnet in 82 of 96, made strong magnets' net moments 14% too large on average, and gave moments to 13 of 22 that have no magnetic order. Its competing phases and elements may have used any of our builds. Put on one zero, their energies agreed within 0.13 meV per atom in nine of ten, but about one magnetic run in fifty ended in another state."}, "notes": ["The moments are spins alone, and a site's is that within a sphere whose radius is about 0.4 of its atom's shortest bond.", "r²SCAN puts the magnetic metals Cr, Fe and Co too low in energy beside many of their compounds, so one that has been made can seem unstable, most of all where that element is among its competing phases.", "Plain r²SCAN's moments in the antiferromagnetic metals that we tested were about right where the measured ones are large, but 1 to 2 μB too high where those are about 2 μB or less. Plain r²SCAN also gives moments, small or large, to many metals that have no magnetic order."], "caution": "Some of these results are doubtful; see the notes after them.", "values": {"magnetic_order": "antiferromagnetic", "kind_of_order_is_decided_in_this_method": true, "net_moment_μB_per_formula_unit": 0.0, "site_moments_μB": {"Mo": [0.58, -0.58], "Fe": [1.69, -1.69]}, "list_of_orders": [{"order": "the ground state's order (spins opposed in all of the Fe–Fe pairs at 2.72 Å and all at 3.98 Å)", "energy_meV_per_magnetic_atom": -114}, {"order": "spins opposed in none of the Fe–Fe pairs at 2.72 Å and all at 3.98 Å", "energy_meV_per_magnetic_atom": -45}, {"order": "spins opposed in all of the Fe–Fe pairs at 2.72 Å and none at 3.98 Å", "energy_meV_per_magnetic_atom": -42}, {"order": "spins opposed in half of the Fe–Fe pairs at 2.72 Å and all at 3.98 Å", "energy_meV_per_magnetic_atom": -18.9}, {"order": "parallel spins", "energy_meV_per_magnetic_atom": 0}]}, "structure": {"cell": {"a": 6.019, "b": 3.913, "c": 6.92}, "sites": [["Mo", "4c", 0.0158, 0.25, 0.1864], ["Fe", "4c", 0.1399, 0.25, 0.5617], ["As", "4c", 0.2606, 0.25, 0.8847]], "relaxed_in": "r²SCAN", "starting_structure": "a calculated one from the Alexandria database"}, "ground_state": {"method": "r²SCAN", "program": "dft", "energy_above_hull_meV_per_atom": 197}, "notes_on_the_results": {"notes": ["By their coarse meshes of k-points, the list's energies can be several meV off.", "Spins are opposed in all of the Fe–Fe pairs at 2.72 Å and in none at 3.91 Å. The spins form alternating (011) layers, 1.3 to 2.1 Å apart.", "This is the lowest state found from 67 collinear starts. The list's distances and energies, per Fe, are from rougher runs with fewer k-points, on one structure close to the final one. With the two compared states relaxed and with the full k-points, this state lies 55 meV per Fe below parallel spins."]}}